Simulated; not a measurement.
{"material": "amorphous Ni₈₀Ta₉P₆Al₅", "nominal_atomic_percent": {"Al": 5.0, "Ni": 80.0, "P": 6.0, "Ta": 9.0}, "how_its_cells_were_made": "The learned potential PET-MAD-S 1.6 cooled 6 melts of about 100 atoms (starting temperature 2000 to 2300 K) at 22 to 69 K/ps, with its pressure corrected to DFT's, to 45% of their starting temperature, and then to 300 K in a few ps. VASP, in r²SCAN at one k-point, with collinear spin from a ferromagnetic start, then relaxed each glass's atoms and volume at 0 K. So fast a quench leaves more disorder than a real glass has, and the composition may really crystallise or unmix.", "cell": "Number 2 of 6. One cell's values scatter about the glass's.", "atoms_in_the_cell": {"Al": 5, "Ni": 80, "P": 6, "Ta": 9}, "structure": {"method": "A learned potential's quench, relaxed in r²SCAN by VASP.", "cubic_cell_side_angstrom": 10.444, "positions_angstrom": {"Al": [[1.73, 8.35, 7.13], [0.53, 0.64, 3.93], [7.2, 5.83, 9.92], [10.11, 7.01, 3.74], [2.94, 0.73, 0.75]], "Ni": [[1.56, 9.16, 4.91], [1.84, 3.32, 4.43], [9.99, 10.31, 6.06], [5.31, 7.57, 4.08], [0.59, 6.06, 7.5], [5.29, 0.98, 5.31], [2.31, 8.81, 0.95], [4.98, 5.5, 2.83], [8.91, 4.82, 3.59], [2.29, 9.52, 9.02], [3.52, 7.9, 5.67], [3.08, 6.31, 7.26], [7.24, 5.21, 7.36], [4.38, 3.21, 4.5], [5.46, 6.72, 6.3], [10.12, 3.79, 7.23], [4.54, 9.26, 2.12], [1.52, 0.88, 7.18], [9.4, 6.7, 10.19], [0.9, 7.54, 9.26], [2.64, 2.34, 2.48], [3.63, 5.62, 4.83], [7.78, 2.96, 8.06], [4.71, 1.07, 2.97], [8.76, 10.05, 1.77], [7.45, 1.02, 9.56], [0.02, 9.02, 0.32], [8.34, 3.44, 5.6], [1.06, 2.97, 0.68], [9.57, 1.35, 7.91], [3.44, 1.17, 8.85], [6.4, 7.52, 1.91], [5.18, 5.95, 8.51], [7.22, 5.22, 1.89], [9.15, 1.96, 0.97], [4.62, 4.54, 6.76], [4.32, 9.57, 10.15], [0.94, 5.08, 9.67], [2.73, 1.17, 4.91], [1.55, 2.85, 8.67], [3.54, 10.19, 6.72], [0.49, 8.94, 2.62], [10.1, 8.02, 6.0], [6.94, 1.31, 1.86], [8.66, 1.21, 3.66], [4.08, 7.11, 1.44], [4.36, 8.4, 8.03], [1.02, 5.14, 3.06], [10.37, 2.88, 2.93], [6.7, 7.7, 8.01], [8.96, 7.3, 7.9], [7.98, 9.72, 7.62], [0.03, 2.13, 5.62], [9.04, 9.23, 4.14], [6.5, 9.71, 0.86], [7.69, 6.96, 3.75], [5.09, 5.14, 0.32], [0.95, 0.89, 9.66], [6.64, 2.49, 4.0], [7.69, 7.92, 5.83], [3.43, 2.97, 0.12], [8.83, 7.66, 1.78], [3.23, 4.58, 8.93], [2.5, 10.27, 2.9], [0.64, 0.73, 1.6], [9.68, 3.23, 9.5], [1.4, 6.38, 5.32], [5.69, 0.77, 7.76], [6.14, 2.91, 6.35], [5.28, 1.34, 0.1], [0.87, 6.83, 1.29], [3.8, 2.24, 6.84], [5.81, 9.25, 6.1], [9.08, 5.86, 5.81], [5.67, 7.64, 10.16], [4.12, 9.64, 4.41], [10.3, 9.46, 8.28], [2.59, 5.03, 1.05], [7.25, 3.37, 0.18], [8.19, 8.76, 9.9]], "P": [[8.0, 3.16, 2.44], [9.23, 5.2, 8.57], [10.44, 4.33, 5.02], [9.38, 0.26, 9.99], [6.23, 9.56, 9.05], [3.12, 4.45, 3.06]], "Ta": [[5.19, 3.19, 1.83], [3.13, 6.94, 9.73], [7.76, 1.01, 5.99], [9.76, 4.71, 1.15], [2.57, 7.54, 3.27], [2.15, 4.07, 6.69], [6.47, 5.04, 4.81], [6.67, 9.68, 3.52], [5.41, 3.24, 8.86]]}}, "density": {"method": "The volume that VASP's r²SCAN gave after the learned potential's quench.", "known_error": "Against 31 measured amorphous metals it was 3% high on average, and its root-mean-square error in a change was 9%.", "g_per_cm3": 9.69}}